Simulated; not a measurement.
{"formula": "K2SiF6", "space_group": "Fm-3m", "property": "electric field gradients and quadrupole couplings", "method": {"name": "r²SCAN", "program": "dft", "known_error": "In our tests on 74 crystals, 83 quadrupole couplings of various elements lay typically 10% from the measured ones, and within 25% four times in five, though small ones can be far off."}, "notes": ["The gradients are for atoms at rest. Vzz is the tensor's principal value of largest size.", "The remaining notes are on the crystal's structure and ground state.", "The gap of a halide in r²SCAN is typically 25 to 35% too narrow, by our tests."], "structure": {"cell": {"a": 8.041}, "sites": [["K", "8c", 0.25, 0.25, 0.25], ["Si", "4a", 0, 0, 0], ["F", "24e", 0.2109, 0, 0]], "relaxed_in": "r²SCAN", "starting_structure": "a measured one from the Crystallography Open Database"}, "values": {"sites": {"K": {"Vzz_1e21_V_per_m2": 0.0}, "Si": {"Vzz_1e21_V_per_m2": 0.0}, "F": {"Vzz_1e21_V_per_m2": 10.6, "asymmetry": 0.0, "Vzz_axis": "along ⟨100⟩ (towards a neighbouring Si)"}}}, "ground_state": {"method": "r²SCAN", "program": "dft", "energy_above_hull_meV_per_atom": 0, "magnetic_order": "none"}, "notes_on_the_results": {"notes": ["Among the atoms of F, Vzz lies along 3 different directions.", "By Löwdin's projections, F's p orbital along the axis of Vzz holds 1.80 electrons, and the two across it 1.95 each on average. These counts move charge from anions to cations, so they compare only between sites with like neighbours, and to about 0.03 electron. In our tests an imbalance of under 0.2 electron followed the gradient poorly."]}, "run_times": {"this_property": ["r²SCAN single point with electric field gradients (9 atoms, 7×7×7 k-mesh): 3 s on 4 vCPUs (AMD EPYC).", "r²SCAN single point (9 atoms, 7×7×7 k-mesh): 4 s on 4 vCPUs (AMD EPYC).", "Together these used 28 vCPU-seconds."]}}